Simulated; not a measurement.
{"formula": "MgTa3Fe8", "space_group": "P3m1", "property": "plasma frequency and Fermi velocity", "method": {"name": "r²SCAN", "program": "The DFT code and BoltzTraP2 26.3.1", "known_error": "In our tests on 28 metals, its plasma frequencies missed the measured ones by 13% in the median and were mostly too high, most of all in the magnets Fe and FeSn, at 1.7 and 2.6 times the measured."}, "notes": ["BoltzTraP2 interpolated the bands from 419 irreducible k-points. The sums over the Fermi surface are at 300 K, without spin–orbit coupling. The plasma frequency is Drude's, unscreened. All electrons are taken to have one mean free path λ, which isn't calculated. Correlations that make electrons heavier are left out.", "These are the figures of the magnetic order that is given, and can change much with that order.", "The remaining notes are on the crystal's structure and ground state.", "r²SCAN puts the magnetic metals Cr, Fe and Co too low in energy beside many of their compounds, so one that has been made can seem unstable, most of all where that element is among its competing phases.", "The magnetic orders were compared without spin–orbit coupling, which is strong on Ta, and can change which is lowest.", "r²SCAN can give a metal moments that are too large, or that the real one lacks, and can choose the wrong order."], "structure": {"cell": {"a": 4.852, "c": 7.904}, "sites": [["Mg", "1a", 0, 0, 0], ["Ta", "1a", 0, 0, 0.3749], ["Ta", "1b", "1/3", "2/3", 0.499], ["Ta", "1b", "1/3", "2/3", 0.8784], ["Fe", "1c", "2/3", "1/3", 0.4385], ["Fe", "1c", "2/3", "1/3", 0.9388], ["Fe", "3d", 0.4987, 0.5013, 0.1897], ["Fe", "3d", 0.8359, 0.1641, 0.6863]], "relaxed_in": "r²SCAN", "starting_structure": "a calculated one, made by putting other elements into a structure from the Materials Project or the Crystallography Open Database and relaxing it with the learned potential PET-OMat"}, "values": {"plasma_frequency_eV": 2.71, "rms_fermi_velocity_1e5_m_per_s": 2.35, "resistivity_times_mean_free_path_1e-16_ohm_m2": 16.9, "spin_polarisation_of_current_percent": 19}, "ground_state": {"method": "r²SCAN", "program": "dft", "energy_above_hull_meV_per_atom": 41, "magnetic_order": "ferrimagnetic"}, "notes_on_the_results": {"notes": ["The resistivity times λ is 17.8 × 10⁻¹⁶ Ω m² in the ab plane and 15.4 along c, with a harmonic mean of 16.9.", "The mean plasma frequency is 2.09 eV for the majority spin and 1.72 eV for the minority spin, which add in squares. In these sums the two spins have 0.40 and 0.28 states per eV and atom, with root-mean-square velocities of 2.38 and 2.32 × 10⁵ m/s. With one relaxation time, the current's spin polarisation is 19%, in favour of the majority spin."]}, "run_times": {"this_property": ["r²SCAN single point with band energies, 6 runs (12 atoms, 800 k-points, spin-polarised): from 27 s (bands at 69 k-points) to 72 s (bands at 320 k-points) on 16 vCPUs (AMD EPYC), summing to 4.7 min.", "BoltzTraP2, band interpolation and Boltzmann transport, 3 runs (12 atoms): from 7 s (18 bands, 173 irreducible k-points) to 8 s (18 bands, 419 irreducible k-points) on 4 vCPUs (AMD EPYC), summing to 23 s.", "Together these used 77 vCPU-minutes."]}}